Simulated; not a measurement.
{"molecule": "VH", "what": "How vanadium monohydride ionises, takes up an electron and breaks into ions, in the gas", "formula": "HV", "about": "Each species is calculated as one molecule in vacuum, in its lowest form found. Molecules are chosen to fill series, and some have never been made.", "series": ["The ions of MH, in the gas", "The ions of VX, in the gas", "The ions of VHₙ, in the gas", "Ions by the loss of H from MH, in the gas", "Ions by the loss of X from VX, in the gas", "Ions by the loss of H from VHₙ, in the gas"], "method": {"program": "PySCF 2.15.1, with density fitting. Our own code converges most of its orbitals, by direct minimisation, moves the atoms, and does some of its sums in a faster order.", "structures": "Relaxed in ωB97X-D3(BJ) and def2-TZVP (def2-SVP on C and H past 12 atoms), with core potentials beyond Kr, and with diffuse s and p functions for an anion. Differences of its forces gave the harmonic vibrations. Hirshfeld's charges and spins rest on spherical, spin-restricted Hartree–Fock atoms in their ground configurations, with fractional fillings.", "search": "A neutral's shapes, conformers and spins were searched with the learned potential OrbMol-v2, and then with DFT. Each ion was relaxed in its likely spins, first in def2-SVP, from the neutral's structure, from forms that the potential proposed and, with up to 8 atoms, from stretched and bent ones. It's the lowest form that any start reached, even if its bonds changed. Other isomers weren't searched for, and may lie lower.", "energies": "Differences of single points on those structures, with all electrons and scalar relativity (X2C), in x2c-TZVPPall with diffuse s, p and d functions (on H, x2c-TZVPall with a diffuse s). Each electronic state is the lowest found in ωB97X-D3(BJ), and the other methods start from it. Open shells are unrestricted, and so is a singlet where that was found to lower it. The main method is ωB97M-V, whose VV10 term is added after convergence, and B2GP-PLYP is a double hybrid. Each species has the spin that is lowest in ωB97M-V, unless all three other functionals put another lower. PBE0, and r²SCAN more so, tend to spread a hole or an extra electron too widely, which makes such ions too stable. An anion counts only if it holds its electron, in ωB97M-V and at its own structure, since the energy of one that doesn't depends on the basis.", "CCSD(T)": "On BHandHLYP's determinant of the same state, in x2c-QZVPPall with diffuse s to f functions (on H, x2c-TZVPPall with diffuse s and p). The empty orbitals are cut to the natural ones with fillings over about 10⁻⁴, and MP2 adds the rest. The valence is correlated, with the outer core of groups 1 to 12 and the filled d shell of groups 13 and 14. It isn't extrapolated to a complete basis.", "shared_terms": "Every method's value includes the same spin–orbit shift, from two-component X2C with Boettger's screening, in a split-valence basis, with 30% exact and 70% non-collinear Slater exchange, whose spin part is scaled where a transition metal's spin would otherwise change. In tests that scaling itself lowered a state by up to 0.14 eV (2% of an ionisation energy), and which states had it isn't recorded. The shift can also miss much of a degenerate level's lowering, which matters most in small radicals of heavy metals. Adiabatic values and thresholds are for 0 K, with the same unscaled zero-point energies. Vertical ones have none. An affinity is positive where the anion lies below the neutral."}, "checks_against_measurements": ["On 24 measured vertical ionisation energies of transition metals' compounds (d⁰ and d¹⁰ halides and oxides, metallocenes and two carbonyls), ωB97M-V is off by a mean of 0.22 eV (2.3%), which passes the limit of 5% that was set beforehand, as do its trends. It had no case like this one, so this counts as unchecked.", "On 23 measured adiabatic ionisation energies of transition metals' compounds (small oxides, carbonyls, Cp compounds and three monofluorides), ωB97M-V is off by a mean of 0.22 eV (2.9%), which passes the limit of 5% that was set beforehand, as do its trends. It had no case like this one, so this counts as unchecked.", "On 36 measured adiabatic electron affinities of transition metals' compounds (mostly oxides and carbonyls, with only two halides), ωB97M-V is off by a mean of 0.20 eV (9.8%), which passes the limit of 12% that was set beforehand, as do its trends. It had no case like this one, so this counts as unchecked.", "On 14 measured vertical detachment energies (two thirds of them of metal halides' closed-shell anions), ωB97M-V is off by a mean of 0.13 eV (2.7%), but that is too few to judge. It gave no value for 1 more. Its mean signed error is -2.0%, and its largest is 0.22 eV. Its differences between related molecules are 17% off, and 5 of the 5 that are clearly not zero have the right sign. The other methods' mean errors are PBE0-D3(BJ) 11.1% on 14, r²SCAN-D4 15.0% on 14, B2GP-PLYP-D3(BJ) 5.4% on 14, CCSD(T) 1.2% on 14.", "On 16 measured thresholds of dissociative ionisation (of halomethanes, three hydrides and three carbonyls), ωB97M-V is off by a mean of 0.25 eV (2.1%), which passes the limit of 3% that was set beforehand, as do its trends. It had no case like this one, so this counts as unchecked.", "Vertical affinities and the other thresholds have no check of their own."], "check_of_the_search": "120 of these molecules, of up to 25 atoms, were drawn at random and calculated again from other starts, with twice the search. Of 63 main-group ones, 59 kept their ionisation energies and adiabatic affinity within 0.05 eV (about 0.5% of an ionisation energy), and in 1 a value changed by over 0.2 eV or only one search found the ion. Of 57 with a transition metal, 54 kept their ionisation energies and adiabatic affinity within 0.05 eV (about 0.5% of an ionisation energy), and in none a value changed by over 0.2 eV or only one search found the ion.", "check_in_a_second_code": "Psi4 1.11 repeated ωB97M-V's single points for 56 small molecules drawn at random, from its own first guess and with no search for the electronic state. Of 99 adiabatic ionisation energies and affinities, 88 agree within 0.02 eV (about 0.2% of an ionisation energy, or 1% of an affinity), and 9 differ by over 0.1 eV. In 8 of those Psi4's total energies are the higher, as they would be if it stopped in a higher state. The median difference is 0.3 meV. ", "doubts": ["Some of these results are doubtful; see the notes after them."], "ionisation": {"vertical_ionisation_energy": {"eV": {"ωB97M-V": 6.94, "PBE0-D3(BJ)": 7.13, "r²SCAN-D4": 7.26, "B2GP-PLYP-D3(BJ)": 6.91, "CCSD(T)": 6.96}, "agreement": "They agree on its sign, and span 0.35 eV (5% of ωB97M-V's).", "of_which_eV": {"spin–orbit": 0.0}}, "adiabatic_ionisation_energy": {"eV": {"ωB97M-V": 6.93, "PBE0-D3(BJ)": 7.13, "r²SCAN-D4": 7.25, "B2GP-PLYP-D3(BJ)": 6.9, "CCSD(T)": 6.96}, "agreement": "They agree on its sign, and span 0.35 eV (5% of ωB97M-V's).", "of_which_eV": {"zero-point": 0.01, "spin–orbit": 0.0}}, "the_ion's_relaxation_from_the_neutral's_structure_in_ωB97M-V_eV": -0.03, "the_orbital_that_is_emptied_in_ωB97M-V": {"percent_on": {"V 4s": 67, "V 3d": 30}, "rms_radius_Å": 1.7, "without_that_electron_it_is_a": "quartet"}}, "attachment": {"vertical_electron_affinity": {"eV": {"ωB97M-V": 0.54, "PBE0-D3(BJ)": 0.42, "r²SCAN-D4": 0.42, "B2GP-PLYP-D3(BJ)": 0.49, "CCSD(T)": 0.67}, "agreement": "They agree on its sign, and span 0.25 eV (46% of ωB97M-V's).", "of_which_eV": {"spin–orbit": 0.0}}, "adiabatic_electron_affinity": {"eV": {"ωB97M-V": 0.57, "PBE0-D3(BJ)": 0.45, "r²SCAN-D4": 0.44, "B2GP-PLYP-D3(BJ)": 0.52, "CCSD(T)": 0.69}, "agreement": "They agree on its sign, and span 0.25 eV (44% of ωB97M-V's).", "of_which_eV": {"zero-point": 0.02, "spin–orbit": 0.0}}, "anion's_vertical_detachment_energy": {"eV": {"ωB97M-V": 0.59, "PBE0-D3(BJ)": 0.47, "r²SCAN-D4": 0.46, "B2GP-PLYP-D3(BJ)": 0.55, "CCSD(T)": 0.71}, "agreement": "They agree on its sign, and span 0.25 eV (42% of ωB97M-V's).", "of_which_eV": {"spin–orbit": 0.0}}, "the_ion's_relaxation_from_the_neutral's_structure_in_ωB97M-V_eV": -0.01, "the_extra_electron's_orbital_in_the_relaxed_anion_in_ωB97M-V": {"percent_on": {"V 4s": 59, "H 1s": 11, "beyond the free atoms' filled and partly filled shells": 26}, "rms_radius_Å": 2.8, "without_that_electron_it_is_a": "quintet"}}, "breaking": {"a_threshold_is": "The least energy that an electron has to bring, for two parts at rest in their lowest forms. An ion can appear later than that, since no barrier or rate of breaking is calculated, and attachment happens only at the molecule's resonances, which aren't calculated either. A negative threshold means that the step gives out energy. To break a bond into neutrals or an ion pair, an electron usually has to excite the molecule first, which can take several eV more than the energy given. Only the breaks that are listed were calculated, and another, such as one within a ligand or the loss of H2 or HX, may need less.", "breaks": [{"parts": [{"species": "V", "name": "vanadium atom", "spins": {"V": "quartet", "V⁺": "quintet", "V⁻": "quintet"}, "in_ωB97M-V_eV": {"adiabatic ionisation energy": 6.62, "adiabatic electron affinity": 0.45}}, {"species": "H", "name": "hydrogen atom", "spins": {"H": "doublet", "H⁺": "singlet", "H⁻": "singlet"}, "in_ωB97M-V_eV": {"adiabatic ionisation energy": 13.45, "adiabatic electron affinity": 0.76}}], "thresholds": [{"bond dissociation energy at 0 K": "VH → V + H", "eV": {"ωB97M-V": 2.49, "PBE0-D3(BJ)": 2.83, "r²SCAN-D4": 3.06, "B2GP-PLYP-D3(BJ)": 2.28, "CCSD(T)": 2.35}, "agreement": "They agree on its sign, and span 0.78 eV (31% of ωB97M-V's).", "of_which_eV": {"zero-point": -0.1, "spin–orbit": -0.03}}, {"dissociative ionisation": "e⁻ + VH → V⁺ + H + 2 e⁻", "eV": {"ωB97M-V": 9.11, "PBE0-D3(BJ)": 9.2, "r²SCAN-D4": 9.44, "B2GP-PLYP-D3(BJ)": 8.96, "CCSD(T)": 9.21}, "agreement": "They agree on its sign, and span 0.48 eV (5% of ωB97M-V's).", "of_which_eV": {"zero-point": -0.1, "spin–orbit": 0.0}, "dissociation_energy_of_VH⁺_into_these_in_ωB97M-V_eV": 2.18}, {"dissociative ionisation": "e⁻ + VH → V + H⁺ + 2 e⁻", "eV": {"ωB97M-V": 15.94, "PBE0-D3(BJ)": 16.47, "r²SCAN-D4": 16.67, "B2GP-PLYP-D3(BJ)": 15.86, "CCSD(T)": 15.95}, "agreement": "They agree on its sign, and span 0.81 eV (5% of ωB97M-V's).", "of_which_eV": {"zero-point": -0.1, "spin–orbit": -0.03}, "dissociation_energy_of_VH⁺_into_these_in_ωB97M-V_eV": 9.01}, {"dissociative attachment": "e⁻ + VH → V⁻ + H", "eV": {"ωB97M-V": 2.04, "PBE0-D3(BJ)": 2.04, "r²SCAN-D4": 2.15, "B2GP-PLYP-D3(BJ)": 1.96, "CCSD(T)": 1.98}, "agreement": "They agree on its sign, and span 0.19 eV (9% of ωB97M-V's).", "of_which_eV": {"zero-point": -0.1, "spin–orbit": 0.0}, "dissociation_energy_of_VH⁻_into_these_in_ωB97M-V_eV": 2.6}, {"dissociative attachment": "e⁻ + VH → V + H⁻", "eV": {"ωB97M-V": 1.73, "PBE0-D3(BJ)": 2.25, "r²SCAN-D4": 2.38, "B2GP-PLYP-D3(BJ)": 1.78, "CCSD(T)": 1.63}, "agreement": "They agree on its sign, and span 0.75 eV (43% of ωB97M-V's).", "of_which_eV": {"zero-point": -0.1, "spin–orbit": -0.03}, "dissociation_energy_of_VH⁻_into_these_in_ωB97M-V_eV": 2.29}, {"ion pair": "e⁻ + VH → V⁺ + H⁻ + e⁻", "eV": {"ωB97M-V": 8.35, "PBE0-D3(BJ)": 8.62, "r²SCAN-D4": 8.76, "B2GP-PLYP-D3(BJ)": 8.45, "CCSD(T)": 8.49}, "agreement": "They agree on its sign, and span 0.41 eV (5% of ωB97M-V's).", "of_which_eV": {"zero-point": -0.1, "spin–orbit": 0.0}}]}], "notes": ["In ωB97M-V the lowest dissociative ionisation here is e⁻ + VH → V⁺ + H + 2 e⁻, at 9.11 eV. It's the lowest in the other methods too.", "In ωB97M-V the lowest dissociative attachment here is e⁻ + VH → V + H⁻, at 1.73 eV. Another is lower in PBE0-D3(BJ) and r²SCAN-D4."]}, "structures": [{"species": "VH", "spin": "quintet", "⟨S²⟩_in_ωB97M-V": 6.01, "spins_relaxed": ["singlet", "triplet", "quintet"], "starts_relaxed": {"by the learned potential": 30, "by DFT": 9}, "in_ωB97X-D3(BJ)": {"parts": [{"part": "V", "count": 1, "Hirshfeld_charge_e": 0.2, "Hirshfeld_spin": 3.98}, {"part": "H", "count": 1, "distances_Å": {"V–H": 1.697}, "Hirshfeld_charge_e": -0.2, "Hirshfeld_spin": 0.02}], "zero_point_energy_eV": 0.1, "harmonic_wavenumbers_cm⁻¹": "1608", "atoms_Å": "V 0.000 0.000 0.000; H -0.849 -1.454 -0.211"}}, {"species": "VH⁺", "spin": "quartet", "⟨S²⟩_in_ωB97M-V": 3.78, "spins_relaxed": ["doublet", "quartet", "sextet"], "starts_relaxed": {"by DFT": 6}, "in_ωB97X-D3(BJ)": {"parts": [{"part": "V", "count": 1, "Hirshfeld_charge_e": 1.09, "Hirshfeld_spin": 3.02}, {"part": "H", "count": 1, "distances_Å": {"V–H": 1.63}, "Hirshfeld_charge_e": -0.09, "Hirshfeld_spin": -0.02}], "zero_point_energy_eV": 0.114, "harmonic_wavenumbers_cm⁻¹": "1842", "atoms_Å": "V 0.000 0.000 0.000; H -0.849 -1.374 -0.216"}}, {"species": "VH⁻", "spin": "quartet", "⟨S²⟩_in_ωB97M-V": 3.93, "spins_relaxed": ["doublet", "quartet", "sextet"], "starts_relaxed": {"by DFT": 6}, "in_ωB97X-D3(BJ)": {"parts": [{"part": "V", "count": 1, "Hirshfeld_charge_e": -0.72, "Hirshfeld_spin": 3.01}, {"part": "H", "count": 1, "distances_Å": {"V–H": 1.776}, "Hirshfeld_charge_e": -0.28, "Hirshfeld_spin": -0.01}], "zero_point_energy_eV": 0.082, "harmonic_wavenumbers_cm⁻¹": "1327", "atoms_Å": "V 0.000 0.000 0.000; H -0.926 -1.497 -0.235"}}], "notes_on_the_results": {"doubts": ["The methods disagree on the spin of V: the sextet is lower in PBE0-D3(BJ) and r²SCAN-D4, by up to 0.53 eV. The relaxed V is taken as the quartet in every method."]}, "run_times": ["search over shapes, conformers and spins, with the learned potential OrbMol-v2 (2 atoms): 13 s on 4 vCPUs (AMD EPYC).", "ωB97X-D3(BJ) relaxations of a neutral species, with its vibrations, and its single points in four functionals and with spin–orbit coupling, and its ions at that structure, its Hartree–Fock orbitals and its dipole in small fields, in PySCF, 3 runs (1 to 2 atoms): 6 to 140 s each on 4 vCPUs (AMD EPYC).", "CCSD(T) in a quadruple-zeta basis, in PySCF, 9 runs (1 to 2 atoms): 4 to 36 s each on 4 vCPUs (AMD EPYC, Intel Xeon).", "ωB97X-D3(BJ) relaxations of a cation, with its vibrations, and its single points in four functionals and with spin–orbit coupling, in PySCF, 3 runs (1 to 2 atoms): 4 to 45 s each on 4 vCPUs (AMD EPYC, Intel Xeon).", "ωB97X-D3(BJ) relaxations of an anion, with its vibrations, and its single points in four functionals and with spin–orbit coupling, in PySCF, 3 runs (1 to 2 atoms): 4 to 95 s each on 4 vCPUs (AMD EPYC)."]}